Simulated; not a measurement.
{"formula": "Rb2GaB5O10·4H2O", "space_group": "C222_1", "property": "elastic stiffness", "method": {"name": "r²SCAN, from the stresses under small strains with the atoms relaxed, at 0 K", "program": "dft", "known_error": "In our tests of r²SCAN on semiconductors and insulators without moments, the bulk modulus was typically 6% from the measured one (167 crystals), and the shear modulus 4%, mostly too high (57)."}, "notes": ["The remaining notes are on the crystal's structure and ground state.", "The gap in r²SCAN is typically 20 to 30% too narrow, by our tests."], "caution": "Some of these results are doubtful; see the notes after them.", "values": {"bulk_modulus_GPa": null, "shear_modulus_GPa": null, "young_modulus_GPa": null, "poisson_ratio": null, "elastically_stable": null, "elastic_constants_GPa": null, "density_g_per_cm3": 2.53}, "structure": {"cell": {"a": 9.388, "b": 10.6, "c": 13.898}, "sites": [["Rb", "8c", 0.1487, 0.2364, 0.3444], ["Ga", "4a", 0.6292, 0, 0], ["H", "8c", 0.0653, 0.5009, 0.2162], ["H", "8c", 0.1185, 0.0177, 0.2062], ["H", "8c", 0.1607, 0.066, 0.1067], ["H", "8c", 0.1743, 0.4309, 0.4956], ["B", "4b", 0, 0.7973, 0.25], ["B", "8c", 0.0234, 0.2819, 0.5818], ["B", "8c", 0.1743, 0.1097, 0.6318], ["O", "4a", 0.2571, 0, 0], ["O", "4b", 0, 0.4458, 0.25], ["O", "8c", 0.0077, 0.3641, 0.9901], ["O", "8c", 0.0425, 0.2821, 0.8313], ["O", "8c", 0.1214, 0.121, 0.7232], ["O", "8c", 0.1149, 0.0934, 0.1658], ["O", "8c", 0.1302, 0.1942, 0.5611], ["O", "8c", 0.2311, 0.4827, 0.1112]], "relaxed_in": "r²SCAN", "starting_structure": "a calculated one from the Materials Project"}, "ground_state": {"method": "r²SCAN", "program": "dft", "energy_above_hull_meV_per_atom": 13, "magnetic_order": "none"}, "notes_on_the_results": {"notes": ["A strain of about 1% moves atoms by up to 0.32 Å, too far for the stresses to be taken as linear in it, so there are no reliable elastic constants. The crystal is very soft along that motion, or unstable. Atoms of the site H1, counting that element's sites in the structure's order, move furthest, one of them roughly along [1−10], under the strain ε₁ = +1%, ε₄ = +1.5% (x along a and y in the plane of a and b).", "A linear fit to the stresses all the same gives, in GPa, C₁₁ = 39.1, C₁₂ = 30.2, C₁₃ = 21.7, C₂₂ = 48.3, C₂₃ = 17.9, C₃₃ = 58.9, C₄₄ = 13.4, C₅₅ = 11.4, C₆₆ = 16.4 (atoms relaxed under strains of about 1%, x along a and y in the plane of a and b). Hill's mean of those gives a bulk modulus of 31.7 GPa and a shear modulus of 12.4 GPa. These numbers may be far off, and don't count as results."]}, "run_times": {"this_property": ["r²SCAN relaxation in a fixed cell for the elastic constants, 6 runs (60 atoms, 32 k-points): from 79 s (7 steps) to 1.9 min (9 steps) on 16 vCPUs, summing to 9.7 min."]}}